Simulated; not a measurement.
{"formula": "Ba2CaAu4Ge3", "space_group": "P-4m2", "property": "electric field gradients and quadrupole couplings", "method": {"name": "r²SCAN", "program": "dft", "known_error": "In our tests on 74 crystals, 83 quadrupole couplings of various elements lay typically 10% from the measured ones, and within 25% four times in five, though small ones can be far off."}, "notes": ["Spin–orbit coupling is left out, which can move the gradients at and beside Au. In our tests it moved some heavy elements' by next to nothing, and Bi's in Bi₂Se₃ by over half."], "caution": "Some of these results are doubtful; see the notes after them.", "structure": {"cell": {"a": 4.644, "c": 11.267}, "sites": [["Ba", "2g", 0, 0.5, 0.2709], ["Ca", "1a", 0, 0, 0], ["Au", "1c", 0.5, 0.5, 0.5], ["Au", "1d", 0, 0, 0.5], ["Au", "2g", 0, 0.5, 0.8477], ["Ge", "1b", 0.5, 0.5, 0], ["Ge", "2g", 0, 0.5, 0.6182]], "relaxed_in": "r²SCAN", "starting_structure": "a calculated one from the Alexandria database"}, "values": {"sites": null}, "ground_state": {"method": "r²SCAN", "program": "dft", "energy_above_hull_meV_per_atom": 115, "magnetic_order": "none"}, "notes_on_the_results": {"notes": ["The gradients are for atoms at rest. Vzz is the tensor's principal value of largest size, in 10²¹ V/m², and η its asymmetry. C_Q is the size of eQVzz/h, for ¹⁹⁷Au, which has spin 3/2 and Q = +547 mb (Stone, IAEA, INDC(NDS)-0833, 2021). A site's number counts its element's sites in the structure's order. None is given as a value, since a gradient at Au didn't settle.", "The gradient at Au1 didn't settle, since its Vzz of about +0.51 changes by 0.22 on a coarser mesh of k-points.", "At Au2, Vzz = +0.80 along c and η = 0, so ¹⁹⁷Au has C_Q = 10.5 MHz and its NQR line at 5.26 MHz. A coarser mesh of k-points changes it by 14%.", "At Au3, Vzz = +42.3 at right angles to c and η = 0.06, so ¹⁹⁷Au has C_Q = 559 MHz and its NQR line at 280 MHz.", "By Löwdin's projections, Au2's d orbitals hold 9.61 electrons, and dxy + dx²−y² − (dxz + dyz)/2 − dz² is +0.01, with z along the axis of Vzz; Au3's d orbitals hold 9.62 electrons, and dxy + dx²−y² − (dxz + dyz)/2 − dz² is 0.00, with z along the axis of Vzz. These counts move charge from anions to cations, so they compare only between sites with like neighbours, and to about 0.03 electron. A positive imbalance makes Vzz more positive, but uneven p orbitals, which aren't counted, often outweigh it.", "Vzz at other sites: Ba +5.02, Ca +3.67, Ge1 +5.95, Ge2 −2.46.", "At another element's site that isn't called unsure, a coarser mesh of k-points may change the gradient by up to a quarter, or by 0.04 × 10²¹ V/m² where it is small."]}, "run_times": {"this_property": ["r²SCAN single point with electric field gradients, 2 runs (10 atoms, 800 eV cutoff): 83 s (768 k-points) and 3.1 min (1,620 k-points) on 16 vCPUs (Intel Xeon).", "r²SCAN single point (10 atoms, 384 k-points): 66 s on 4 vCPUs (Intel Xeon).", "Together these used 76 vCPU-minutes."]}}